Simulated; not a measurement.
{"guest": "Zn", "face": "Ta(110)", "about": "Zn in place of Ta, from the face inwards. That bears on whether it gathers at the face of a growing film of Ta, or is buried in it.", "method": "Plane-wave PAW DFT in VASP 6.6.1, with its usual datasets at 450 eV. rev-vdW-DF2 made the structures, from the proposals of the learned potential PET-MAD. RPBE, BEEF-vdW and r²SCAN+rVV10 are single points on those, with all lengths scaled to each one's own lattice. The face is an ideal one, in a small cell with no other defect, and energies are electronic unless they say otherwise. The slab is Ta48, 11.6 Å thick with its lowest 16 atoms held, in a cell of 0.62 nm² by 25.2 Å. Its k-mesh is 3×3 for structures and 4×4 shifted for energies, which are extrapolated from a Gaussian smearing of 0.2 eV, and have a dipole correction. The slab's runs have no spin, and each state was tested for a magnet from one start in rev-vdW-DF2. Against rev-vdW-DF2's, lengths are +1.2% in RPBE, +0.7% in BEEF-vdW, +0.1% in r²SCAN+rVV10. The guest is counted from solid Zn, and the atom that it replaces from solid Ta.", "search": "One Ta atom was replaced in each of 3 of its planes. At each site, PET-MAD relaxed 32 starts up to 1.5 Å off the site, and DFT the lowest one or two that stayed within 2.4 Å of it and left the other atoms on theirs. Any structure in which whole planes of the film had slid was set aside, even if lower, since these values are for the unfaulted film. The guest may be lower between the atoms, on top of the face, or where a neighbour has filled the site, none of which is sought here, and nor is any barrier.", "known_errors": ["Our check against measurements, mostly quoted ones, had only lone atoms in pure metals, with no halogen and only two on a lattice site. It added the interstitials' zero-point energies. For the deepest H's energy against the enthalpy of solution in the bulk, in 14 cases (H), rev-vdW-DF2 was off by a mean 0.11 eV (24% of their mean size), and by 21% in the changes between them, which met our mark. The first figure is 42% in RPBE, 52% in BEEF-vdW and 23% in r²SCAN+rVV10. For the face's state against the deepest, beside the enthalpy of segregation, in 15 cases (C, S, Si and H), rev-vdW-DF2 was off by a mean 0.29 eV (23% of their mean size), and by 56% in the changes between them, which missed our mark. The first figure is 25% in RPBE, 25% in BEEF-vdW and 30% in r²SCAN+rVV10. Those on a lattice site were off by 0.70 eV (50%) and 0.75 eV (79%), against measurements that we had marked beforehand as weak.", "In random samples, the differences between a case's states and tops moved by a mean 0.01 eV (1% of their mean size) and at most 0.10 eV, in 174 cases, with two more k-points each way in rev-vdW-DF2. Lone atoms' formation energies then moved by a mean 0.01 eV (1% of their mean size) and at most 0.14 eV, in 171 cases. The Bader charges' grid wasn't tested.", "Our DFT code, a second code with its own datasets, differed on the energies between states and tops by a mean 0.02 eV (1% of their mean size) and at most 0.14 eV, in 122 cases, and in r²SCAN+rVV10 by a mean 0.02 eV (1% of their mean size) and at most 0.15 eV, in 122 cases. It didn't repeat the formation energies.", "On lattice sites, a larger slab moved those differences in rev-vdW-DF2 by a mean 0.11 eV (13% of their mean size) and at most 0.53 eV, in 18 cases, and the formation energies by a mean 0.09 eV (5% of their mean size) and at most 0.59 eV, in 20 cases.", "Between the atoms, a larger slab moved those differences in rev-vdW-DF2 by a mean 0.08 eV (4% of their mean size) and at most 0.37 eV, in 9 cases, and the formation energies by a mean 0.05 eV (4% of their mean size) and at most 0.20 eV, in 9 cases.", "With three times the starts, on the same potential, 1 of 119 states and 1 of 15 tops were new or over 0.05 eV lower."], "sites": [{"site_under_the_outermost_atoms_Å": 0.0, "the_guest_lies": "in the site", "formation_energy_eV": {"rev-vdW-DF2": -0.3, "RPBE": -0.31, "BEEF-vdW": -0.33, "r²SCAN+rVV10": -0.34, "range": "0.04 eV, 13% of their mean size", "signs": "agree"}, "energy_over_that_at_4.6_Å_eV": {"rev-vdW-DF2": -0.67, "RPBE": -0.71, "BEEF-vdW": -0.78, "r²SCAN+rVV10": -0.69, "range": "0.11 eV, 15% of their mean size", "signs": "agree"}, "in_rev-vdW-DF2": {"move_off_the_site_Å": 0.01, "height_over_the_clean_face's_outermost_atoms_Å": 0.01, "nearest_neighbours_Å": {"Ta": [2.8, 2.8, 2.93, 2.93, 2.93, 2.93, 3.24, 3.24, 3.29, 3.29]}, "bader_charge_e": -0.46, "largest_move_of_a_film_atom_Å": 0.08, "it_and_its_neighbours_Å": "Zn 0.00 0.00 0.01; Ta 1.37 -0.97 -2.24; Ta -1.37 0.97 -2.24; Ta -2.76 -0.97 -0.03; Ta 0.00 2.93 -0.03; Ta 0.00 -2.93 -0.03; Ta 2.76 0.97 -0.03; Ta -1.36 -1.92 -2.22; Ta 1.36 1.92 -2.22; Ta -2.68 1.90 0.00; Ta 2.68 -1.90 0.00"}}, {"site_under_the_outermost_atoms_Å": 2.2, "the_guest_lies": "in the site", "formation_energy_eV": {"rev-vdW-DF2": 0.68, "RPBE": 0.71, "BEEF-vdW": 0.75, "r²SCAN+rVV10": 0.66, "range": "0.09 eV, 13% of their mean size", "signs": "agree"}, "energy_over_that_at_4.6_Å_eV": {"rev-vdW-DF2": 0.31, "RPBE": 0.31, "BEEF-vdW": 0.3, "r²SCAN+rVV10": 0.31, "range": "0.01 eV, 3% of their mean size", "signs": "agree"}, "in_rev-vdW-DF2": {"move_off_the_site_Å": 0.11, "height_over_the_clean_face's_outermost_atoms_Å": -2.36, "nearest_neighbours_Å": {"Ta": [2.8, 2.8, 2.81, 2.81, 2.84, 2.84, 2.84, 2.84, 3.23, 3.23, 3.31, 3.31, 3.34, 3.34]}, "bader_charge_e": -0.46, "largest_move_of_a_film_atom_Å": 0.07, "it_and_its_neighbours_Å": "Zn 0.00 0.00 -2.36; Ta 1.35 -0.96 -4.62; Ta -1.35 0.96 -4.62; Ta -1.34 0.95 -0.07; Ta 1.34 -0.95 -0.07; Ta 0.00 -2.84 -2.24; Ta 2.68 0.94 -2.24; Ta -2.68 -0.94 -2.24; Ta 0.00 2.84 -2.24; Ta -1.35 -1.91 -4.59; Ta 1.35 1.91 -4.59; Ta 2.70 -1.91 -2.28; Ta -2.70 1.91 -2.28; Ta -1.36 -1.92 0.01; Ta 1.36 1.92 0.01"}}, {"site_under_the_outermost_atoms_Å": 4.6, "the_guest_lies": "in the site", "formation_energy_eV": {"rev-vdW-DF2": 0.37, "RPBE": 0.4, "BEEF-vdW": 0.45, "r²SCAN+rVV10": 0.35, "range": "0.10 eV, 25% of their mean size", "signs": "agree"}, "in_rev-vdW-DF2": {"move_off_the_site_Å": 0.0, "height_over_the_clean_face's_outermost_atoms_Å": -4.57, "nearest_neighbours_Å": {"Ta": [2.86, 2.86, 2.86, 2.86, 2.86, 2.86, 2.88, 2.88, 3.27, 3.28, 3.31, 3.31, 3.33, 3.33]}, "bader_charge_e": -0.52, "largest_move_of_a_film_atom_Å": 0.05, "it_and_its_neighbours_Å": "Zn 0.00 0.00 -4.57; Ta 1.35 -0.95 -2.25; Ta -1.35 0.96 -2.25; Ta 0.01 -2.86 -4.60; Ta -2.70 -0.94 -4.60; Ta 2.70 0.94 -4.60; Ta -0.01 2.86 -4.60; Ta -1.35 0.95 -6.94; Ta 1.35 -0.95 -6.94; Ta -1.35 -1.90 -2.28; Ta 1.35 1.91 -2.28; Ta 2.70 -1.91 -4.60; Ta -2.70 1.91 -4.60; Ta -1.35 -1.91 -6.94; Ta 1.35 1.91 -6.94"}}], "run_times": ["rev-vdW-DF2 single points on a crystal at several volumes in VASP, 2 runs (1 to 2 atoms): 398 to 471 s each on 16 vCPUs (AMD EPYC).", "RPBE single points on a crystal at several volumes in VASP, 2 runs (1 to 2 atoms): 25 to 47 s each on 16 vCPUs (AMD EPYC).", "BEEF-vdW single points on a crystal at several volumes in VASP, 2 runs (1 to 2 atoms): 263 to 386 s each on 16 vCPUs (AMD EPYC, Intel Xeon).", "r²SCAN+rVV10 single points on a crystal at several volumes in VASP, 2 runs (1 to 2 atoms): 97 to 166 s each on 16 vCPUs (AMD EPYC).", "a search with the learned potential PET-MAD, 4 runs (48 atoms): 24 to 57 s each on 16 vCPUs (AMD EPYC, Intel Xeon).", "rev-vdW-DF2 relaxation of a slab in VASP, with the learned potential PET-MAD choosing the steps, 5 runs (48 atoms): 591 to 1,088 s each on 16 vCPUs (AMD EPYC, Intel Xeon).", "rev-vdW-DF2 single point on a slab in VASP, with Bader's charges by critic2, 4 runs (48 atoms): 451 to 783 s each on 16 vCPUs (AMD EPYC).", "RPBE, BEEF-vdW and r²SCAN+rVV10 single points on a slab in VASP, 4 runs (48 atoms): 1,497 to 3,327 s each on 16 vCPUs (AMD EPYC, Intel Xeon).", "rev-vdW-DF2 test for spin in VASP, 4 runs (48 atoms): 1,130 to 1,420 s each on 16 vCPUs (AMD EPYC)."]}